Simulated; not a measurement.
{"formula": "FeRuRh6", "space_group": "P4/mmm", "property": "electric field gradients and quadrupole couplings", "method": {"name": "r²SCAN", "program": "dft", "known_error": "In our tests on 74 crystals, none a known magnet or with a U, 83 quadrupole couplings lay typically 10% from the measured ones, but small ones can be far off, and in four salts with nearly degenerate d orbitals Fe's Mössbauer splittings were mostly 1.6 to 3 times too large."}, "notes": ["The gradients are for atoms at rest. Vzz is the tensor's principal value of largest size. A coupling is the size of eQVzz/h, for the isotope's tabulated quadrupole moment Q (Stone, IAEA, INDC(NDS)-0833, 2021). A site's number counts its element's sites in the structure's order.", "The gradients are those of the magnetic state, whose order, uneven filling of the orbitals or slight distortion can give a site a gradient or an asymmetry that the structure's symmetry forbids. Where it makes a site's atoms differ, the largest is given. An NQR line leaves out the hyperfine field of that order, which would split it.", "The remaining notes are on the crystal's structure and ground state.", "r²SCAN puts the magnetic metals Cr, Fe and Co too low in energy beside many of their compounds, so one that has been made can seem unstable, most of all where that element is among its competing phases.", "A non-collinear magnetic order, of which none was calculated, may be lower.", "r²SCAN can give a metal moments that are too large, or that the real one lacks, and can choose the wrong order."], "caution": "Some of these results are doubtful; see the notes after them.", "structure": {"cell": {"a": 5.353, "c": 3.786}, "sites": [["Fe", "1a", 0, 0, 0], ["Ru", "1c", 0.5, 0.5, 0], ["Rh", "2f", 0, 0.5, 0], ["Rh", "4k", 0.251, 0.251, 0.5]], "relaxed_in": "r²SCAN", "starting_structure": "a calculated one from the Alexandria database"}, "values": {"sites": {"Fe": {"Vzz_1e21_V_per_m2": -0.47, "asymmetry": 0.0}, "Ru": {"Vzz_1e21_V_per_m2": 2.83, "asymmetry": 0.0, "Vzz_axis": "along c", "isotope": "101Ru", "quadrupole_coupling_size_MHz": 31.4, "highest_NQR_line_MHz": 9.43}, "Rh1": {"Vzz_1e21_V_per_m2": 3.05, "asymmetry": 0.32}, "Rh2": {"Vzz_1e21_V_per_m2": -1.59, "asymmetry": 0.11}}}, "ground_state": {"method": "r²SCAN", "program": "dft", "energy_above_hull_meV_per_atom": 20, "magnetic_order": "antiferromagnetic"}, "notes_on_the_results": {"notes": ["By Löwdin's projections, Ru's d orbitals hold 7.17 electrons, and dxy + dx²−y² − (dxz + dyz)/2 − dz² is +0.07, with z along the axis of Vzz. These counts move charge from anions to cations, so they compare only between sites with like neighbours, and to about 0.03 electron. A positive imbalance makes Vzz more positive, but uneven p orbitals, which aren't counted, often outweigh it.", "At Fe, Rh1 and Rh2, a coarser mesh of k-points may change the gradient by up to a quarter, or by 0.04 × 10²¹ V/m² where it is small."]}, "run_times": {"this_property": ["r²SCAN single point with electric field gradients, 2 runs (16 atoms, spin-polarised): 21 s (8×8×8 k-mesh) and 33 s (864 k-points) on 16 vCPUs (AMD EPYC).", "r²SCAN single point (16 atoms, 8×8×8 k-mesh, spin-polarised): 25 s on 16 vCPUs (AMD EPYC).", "Together these used 21 vCPU-minutes."]}}